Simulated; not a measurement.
{"formula": "Hf(BH4)4", "space_group": "P-43m", "property": "effective masses", "method": {"name": "r²SCAN+rVV10 without spin–orbit coupling or phonons, as the bare bands' conductivity masses, averaged over each edge's carriers at 300 K", "program": "The DFT code and BoltzTraP2 26.3.1", "known_error": "We have no test on crystals of molecules, whose masses depend strongly on the functional, and whose real carriers often hop as small polarons."}, "notes": ["The distance to the next band is the least at one k-point, among the states within 0.1 eV of the edge.", "The remaining notes are on the crystal's structure and ground state.", "In a crystal of molecules, the gap in r²SCAN+rVV10 was typically 35 to 45% narrower than by G₀W₀ in our tests."], "values": {"electron_mass_mₑ": 1.2, "electron_density_of_states_mass_mₑ": 2.4, "effective_density_of_conduction_states_at_300_K_per_cm3": 9.2e+19, "conduction_bottom_at": "M", "distance_to_the_next_conduction_band_eV": 0.0, "hole_mass_mₑ": 1.7, "hole_density_of_states_mass_mₑ": 3.4, "effective_density_of_valence_states_at_300_K_per_cm3": 1.6e+20, "valence_top_at": "M", "distance_to_the_next_valence_band_eV": 0.39}, "structure": {"cell": {"a": 5.74}, "sites": [["Hf", "1a", 0, 0, 0], ["B", "4e", 0.2293, 0.2293, 0.2293], ["H", "4e", 0.3485, 0.3485, 0.3485], ["H", "12i", 0.2606, 0.2606, 0.0171]], "relaxed_in": "r²SCAN+rVV10", "starting_structure": "a calculated one from the Materials Project"}, "ground_state": {"method": "r²SCAN+rVV10", "program": "dft", "energy_above_hull_meV_per_atom": 0, "magnetic_order": "none"}, "run_times": {"this_property": ["r²SCAN+rVV10 single point with band energies (21 atoms, 54 k-points, bands at 20 k-points): 8 s on 4 vCPUs (AMD EPYC).", "r²SCAN+rVV10 single point with band energies, 4 runs (21 atoms, 54 k-points): from 9 s (bands at 131 k-points) to 11 s (bands at 320 k-points) on 16 vCPUs (AMD EPYC), summing to 40 s.", "BoltzTraP2, band interpolation and Boltzmann transport (21 atoms, 6 bands, 207 irreducible k-points): 5 s on 4 vCPUs (AMD EPYC).", "Together these used 12 vCPU-minutes."]}}